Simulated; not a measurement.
{"material": "Ir(111) on Si₂N₂O(110) (sinoite structure)", "family": "metal films on covalent crystals", "design": {"metal": "Ir(111)", "substrate": "Si2N2O(110)"}, "interface": "Ir(111) on Si₂N₂O(110) (sinoite structure)", "metal_structure": "fcc", "model": "A clean film on a clean face, at 0 K. It is strained to a common cell with at least six of its atoms to a layer, and never to a smaller one or a multiple of that, even where the two lattices match, so it usually meets the face at many different sites. The work of adhesion is the work to part them, or twice the metal's surface energy if that is less. The contact angle follows from it by the Young–Dupré equation.", "method": "r²SCAN+rVV10 with PAW at 450 eV, in the DFT code. The learned potential PET-MAD searched for the face's reconstruction and the film's placing, and DFT relaxed the lowest that it found, with the ceramic's lower half held and the film's outer layers rigid. There is no dipole correction. Each material's crystal and surface energy, and an insulator's band edges, were calculated once beforehand, and aren't among this design's timed runs.", "check_against_measurements": {"summary": "This method failed its check. The work of adhesion was compared with published wetting, mostly read at second hand. Nearly all is of liquid drops, whose works were divided by 0.78, the median ratio of the liquids' measured tensions to the calculated surface energies. On 27 pairs, changes were 0.65 J/m² off, where 0.45 was allowed and predicting none gives 0.61, and the values were 0.7 J/m² too high on average, perhaps because the measured faces were oxidised. Changes of metal on one crystal were 0.44 off, against 0.70, and changes of crystal 0.92, against 0.36. The angle was not scored, and the height and the barrier are unchecked. Only six of the listed crystals were compared, and no film of Sb, Bi or a compound.", "properties": {}}, "known_limit": "The work to part is the strained film's, while the metal's surface energy is the unstrained one. The contact angle, the cap on the work of adhesion and any interface energy therefore mix the two, and may be biased where the strain changes the film's area by over 5%, as it does in this cell. The size of that bias wasn't calculated.", "work_of_adhesion_J_per_m2": 2.07, "work_to_part_J_per_m2": 2.07, "work_to_part_before_sides_relax_J_per_m2": 3.33, "work_to_part_by_PET_MAD_J_per_m2": 1.68, "given_back_as_sides_relax_J_per_m2": {"film": 0.32, "ceramic": 0.95}, "contact_angle_degrees": 107, "metal_surface_energy_J_per_m2": 2.91, "ceramic_surface_energy_mean_of_both_faces_J_per_m2": 2.17, "first_layer_above_highest_ceramic_atom_angstrom": 2.01, "first_layer_to_nearest_ceramic_atom": {"Ir–N": {"least_angstrom": 2.01, "mean_angstrom": 2.92, "film_atoms": 17, "film_atoms_near_the_least": 5, "near_means_within_angstrom": 0.35}, "Ir–Si": {"least_angstrom": 2.31, "mean_angstrom": 2.97, "film_atoms": 17, "film_atoms_near_the_least": 4, "near_means_within_angstrom": 0.35}, "Ir–O": {"least_angstrom": 2.92, "mean_angstrom": 3.45, "film_atoms": 17, "film_atoms_near_the_least": 6, "near_means_within_angstrom": 0.35}}, "in_the_top_angstrom_of_a_cell_of_the_bare_face": "1 N, 1 Si and 1 O", "area_angstrom2": 101.0, "film_principal_strains": [-0.0024, -0.0644], "angle_as_laid_between_film_shortest_in_plane_bond_and_face_shortest_repeat_degrees": 6.8, "k_mesh": [4, 2, 1], "electron_barrier_with_HSE06_edges_eV": 4.49, "ceramic_HSE06_gap_on_its_mesh_eV": 6.68, "barrier_range_over_the_middle_atoms_eV": 0.49, "barrier_definition": "The bulk's HSE06 conduction edge, lined up on the electrostatic potential at the slab's middle atoms, less the slab's r²SCAN+rVV10 Fermi level. The range is the span of those atoms' line-ups. That span is between single sites of a thin, relaxed slab, and isn't the mean's error. In 173 test designs the innermost atoms alone moved the mean by at most about 0.25 eV.", "bulk_HSE06_and_r2SCAN_edges_seconds_on_16_CPUs": 11, "crystals": ["Si₂N₂O is indexed in Cmc21, with a = 8.867 Å, b = 5.481 Å, c = 4.845 Å, as DFT relaxed it. It started from the Crystallography Open Database's entry 2000185, which PET-MAD relaxed first."], "structure_relaxed_by_PET_MAD": {"cell_angstrom": [[4.845, 5.212, 0.0], [-9.69, 10.424, 0.0], [0.0, 0.0, 27.776]], "elements": ["N", "N", "N", "N", "Si", "Si", "Si", "Si", "O", "O", "O", "O", "N", "N", "N", "N", "Si", "Si", "Si", "Si", "Si", "Si", "Si", "Si", "N", "N", "N", "N", "O", "O", "O", "O", "Si", "Si", "Si", "Si", "N", "N", "N", "N", "N", "N", "N", "N", "Si", "Si", "Si", "Si", "O", "O", "O", "O", "N", "N", "N", "N", "Si", "Si", "Si", "Si", "Si", "Si", "Si", "Si", "N", "N", "N", "N", "O", "O", "O", "O", "Si", "Si", "Si", "Si", "N", "N", "N", "N", "Ir", "Ir", "Ir", "Ir", "Ir", "Ir", "Ir", "Ir", "Ir", "Ir", "Ir", "Ir", "Ir", "Ir", "Ir", "Ir", "Ir", "Ir", "Ir", "Ir", "Ir", "Ir", "Ir", "Ir", "Ir", "Ir", "Ir", "Ir", "Ir", "Ir", "Ir", "Ir", "Ir", "Ir", "Ir", "Ir", "Ir", "Ir", "Ir", "Ir", "Ir", "Ir", "Ir", "Ir", "Ir", "Ir", "Ir", "Ir", "Ir", "Ir", "Ir", "Ir", "Ir", "Ir", "Ir", "Ir", "Ir", "Ir", "Ir", "Ir", "Ir", "Ir", "Ir", "Ir", "Ir", "Ir", "Ir", "Ir"], "positions_angstrom": [[-4.111, 8.707, 5.5], [-4.111, 13.919, 5.5], [0.734, 3.495, 5.5], [0.734, 8.707, 5.5], [-2.609, 9.068, 5.913], [-7.454, 9.068, 5.913], [2.236, 3.856, 5.913], [-2.609, 3.856, 5.913], [-2.027, 5.338, 6.029], [-2.027, 10.55, 6.029], [-6.872, 10.55, 6.029], [2.818, 5.338, 6.029], [-1.66, 7.904, 6.653], [-6.505, 7.904, 6.653], [-6.505, 13.117, 6.653], [-1.66, 2.692, 6.653], [0.035, 8.137, 6.9], [-4.81, 8.137, 6.9], [-4.81, 13.349, 6.9], [0.035, 2.925, 6.9], [-2.415, 6.454, 7.186], [-2.415, 11.666, 7.186], [-7.26, 11.666, 7.186], [2.43, 6.454, 7.186], [-4.095, 6.64, 7.472], [-4.095, 11.852, 7.472], [0.75, 1.427, 7.472], [0.75, 6.64, 7.472], [-4.623, 9.217, 8.137], [-4.623, 14.43, 8.137], [0.222, 4.005, 8.137], [0.222, 9.217, 8.137], [-0.002, 5.551, 8.589], [-4.847, 5.551, 8.589], [-4.847, 10.763, 8.589], [-0.002, 0.339, 8.589], [-1.678, 5.931, 8.65], [-1.678, 11.143, 8.65], [-6.523, 11.143, 8.65], [3.167, 5.931, 8.65], [-4.089, 5.738, 10.144], [-4.089, 10.97, 10.116], [-8.942, 10.907, 10.116], [0.76, 5.683, 10.116], [-2.417, 6.128, 10.214], [-2.418, 11.366, 10.201], [-7.282, 11.329, 10.191], [2.419, 6.086, 10.215], [-2.132, 7.633, 10.765], [-7.026, 7.686, 10.686], [-7.112, 12.879, 10.632], [-2.197, 2.372, 10.829], [-1.652, 10.282, 11.308], [-6.511, 10.27, 11.316], [3.165, 4.972, 11.298], [-1.668, 4.992, 11.293], [0.002, 5.222, 11.595], [0.017, 10.506, 11.655], [-4.826, 10.481, 11.596], [-4.856, 15.635, 11.582], [-2.392, 8.822, 11.867], [-7.263, 8.801, 11.862], [2.392, 3.526, 11.847], [-2.448, 3.583, 11.889], [-4.071, 9.038, 12.123], [-4.09, 14.233, 12.188], [0.746, 3.817, 12.253], [0.764, 9.068, 12.276], [-4.492, 6.472, 12.736], [-4.449, 11.624, 12.692], [0.245, 1.224, 12.604], [0.274, 6.48, 12.558], [0.002, 7.88, 13.329], [-4.794, 7.992, 13.295], [-4.831, 13.106, 13.279], [0.026, 2.655, 13.323], [-1.633, 8.368, 13.321], [-6.48, 8.269, 13.269], [-6.527, 13.318, 13.222], [-1.657, 3.146, 13.405], [-1.986, 13.546, 15.24], [1.78, 16.321, 15.642], [0.618, 13.813, 15.527], [-3.343, 15.725, 15.628], [0.32, 18.489, 15.581], [-0.783, 16.031, 15.636], [-4.758, 17.876, 15.617], [-5.949, 15.484, 15.627], [-2.238, 18.166, 15.116], [-6.217, 20.027, 15.134], [-7.305, 17.586, 14.926], [-3.634, 20.324, 15.628], [-7.548, 22.126, 15.666], [-8.741, 19.685, 15.632], [-4.965, 22.494, 15.622], [-10.174, 21.815, 15.649], [-6.514, 24.642, 15.248], [-0.722, 14.503, 17.833], [-1.858, 12.062, 17.828], [1.853, 14.807, 17.814], [-2.147, 16.66, 17.826], [-3.27, 14.198, 17.814], [0.417, 16.964, 17.858], [-3.557, 18.799, 17.832], [-4.716, 16.346, 17.85], [-1.006, 19.11, 17.853], [-5.013, 20.926, 17.808], [-6.136, 18.497, 17.844], [-2.441, 21.257, 17.84], [-6.414, 23.09, 17.848], [-7.559, 20.629, 17.857], [-8.686, 18.19, 17.858], [-8.982, 22.792, 17.858], [-10.145, 20.316, 17.834], [0.486, 15.438, 20.062], [-0.654, 12.985, 20.062], [-1.794, 10.532, 20.062], [-0.94, 17.584, 20.062], [-2.08, 15.131, 20.062], [-3.22, 12.678, 20.062], [-2.364, 19.73, 20.062], [-3.504, 17.277, 20.062], [-4.644, 14.824, 20.062], [-3.79, 21.876, 20.062], [-4.929, 19.423, 20.062], [-6.069, 16.971, 20.062], [-5.214, 24.022, 20.062], [-6.354, 21.57, 20.062], [-7.494, 19.117, 20.062], [-7.779, 23.716, 20.062], [-8.919, 21.263, 20.062], [-1.984, 13.598, 22.276], [1.72, 16.357, 22.276], [0.58, 13.905, 22.276], [-3.41, 15.744, 22.276], [0.296, 18.504, 22.276], [-0.844, 16.051, 22.276], [-4.834, 17.89, 22.276], [-5.974, 15.438, 22.276], [-2.27, 18.197, 22.276], [-6.259, 20.036, 22.276], [-7.399, 17.584, 22.276], [-3.694, 20.343, 22.276], [-7.684, 22.183, 22.276], [-8.824, 19.73, 22.276], [-5.12, 22.489, 22.276], [-10.249, 21.876, 22.276], [-6.544, 24.636, 22.276]]}, "structure_relaxed_by_DFT": {"cell_angstrom": [[4.845, 5.212, 0.0], [-9.69, 10.424, 0.0], [0.0, 0.0, 27.776]], "elements": ["N", "N", "N", "N", "Si", "Si", "Si", "Si", "O", "O", "O", "O", "N", "N", "N", "N", "Si", "Si", "Si", "Si", "Si", "Si", "Si", "Si", "N", "N", "N", "N", "O", "O", "O", "O", "Si", "Si", "Si", "Si", "N", "N", "N", "N", "N", "N", "N", "N", "Si", "Si", "Si", "Si", "O", "O", "O", "O", "N", "N", "N", "N", "Si", "Si", "Si", "Si", "Si", "Si", "Si", "Si", "N", "N", "N", "N", "O", "O", "O", "O", "Si", "Si", "Si", "Si", "N", "N", "N", "N", "Ir", "Ir", "Ir", "Ir", "Ir", "Ir", "Ir", "Ir", "Ir", "Ir", "Ir", "Ir", "Ir", "Ir", "Ir", "Ir", "Ir", "Ir", "Ir", "Ir", "Ir", "Ir", "Ir", "Ir", "Ir", "Ir", "Ir", "Ir", "Ir", "Ir", "Ir", "Ir", "Ir", "Ir", "Ir", "Ir", "Ir", "Ir", "Ir", "Ir", "Ir", "Ir", "Ir", "Ir", "Ir", "Ir", "Ir", "Ir", "Ir", "Ir", "Ir", "Ir", "Ir", "Ir", "Ir", "Ir", "Ir", "Ir", "Ir", "Ir", "Ir", "Ir", "Ir", "Ir", "Ir", "Ir", "Ir", "Ir"], "positions_angstrom": [[-4.111, 8.707, 5.5], [-4.111, 13.919, 5.5], [0.734, 3.495, 5.5], [0.734, 8.707, 5.5], [-2.609, 9.068, 5.913], [-7.454, 9.068, 5.913], [2.236, 3.856, 5.913], [-2.609, 3.856, 5.913], [-2.027, 5.338, 6.029], [-2.027, 10.55, 6.029], [-6.872, 10.55, 6.029], [2.818, 5.338, 6.029], [-1.66, 7.904, 6.653], [-6.505, 7.904, 6.653], [-6.505, 13.117, 6.653], [-1.66, 2.692, 6.653], [0.035, 8.137, 6.9], [-4.81, 8.137, 6.9], [-4.81, 13.349, 6.9], [0.035, 2.925, 6.9], [-2.415, 6.454, 7.186], [-2.415, 11.666, 7.186], [-7.26, 11.666, 7.186], [2.43, 6.454, 7.186], [-4.095, 6.64, 7.472], [-4.095, 11.852, 7.472], [0.75, 1.427, 7.472], [0.75, 6.64, 7.472], [-4.623, 9.217, 8.137], [-4.623, 14.43, 8.137], [0.222, 4.005, 8.137], [0.222, 9.217, 8.137], [-0.002, 5.551, 8.589], [-4.847, 5.551, 8.589], [-4.847, 10.763, 8.589], [-0.002, 0.339, 8.589], [-1.678, 5.931, 8.65], [-1.678, 11.143, 8.65], [-6.523, 11.143, 8.65], [3.167, 5.931, 8.65], [-4.096, 5.743, 10.149], [-4.093, 10.978, 10.117], [-8.946, 10.911, 10.115], [0.755, 5.688, 10.116], [-2.421, 6.128, 10.211], [-2.42, 11.367, 10.2], [-7.286, 11.33, 10.187], [2.416, 6.095, 10.211], [-2.118, 7.63, 10.76], [-7.004, 7.678, 10.702], [-7.1, 12.879, 10.631], [-2.193, 2.38, 10.826], [-1.666, 10.275, 11.312], [-6.523, 10.27, 11.318], [3.154, 4.98, 11.304], [-1.68, 4.999, 11.307], [-0.004, 5.225, 11.588], [0.004, 10.5, 11.65], [-4.834, 10.467, 11.581], [-4.86, 15.627, 11.572], [-2.408, 8.813, 11.857], [-7.271, 8.798, 11.867], [2.379, 3.528, 11.835], [-2.459, 3.583, 11.889], [-4.092, 9.009, 12.085], [-4.108, 14.209, 12.158], [0.728, 3.806, 12.23], [0.746, 9.058, 12.26], [-4.521, 6.449, 12.756], [-4.459, 11.59, 12.696], [0.265, 1.205, 12.599], [0.3, 6.47, 12.553], [-0.014, 7.868, 13.306], [-4.82, 7.986, 13.266], [-4.849, 13.081, 13.24], [0.01, 2.639, 13.289], [-1.652, 8.353, 13.322], [-6.501, 8.282, 13.293], [-6.551, 13.31, 13.22], [-1.679, 3.136, 13.416], [-1.939, 13.564, 15.303], [1.793, 16.315, 15.558], [0.653, 13.818, 15.464], [-3.321, 15.735, 15.56], [0.362, 18.478, 15.52], [-0.763, 16.027, 15.56], [-4.738, 17.867, 15.559], [-5.905, 15.452, 15.547], [-2.206, 18.181, 15.133], [-6.202, 20.005, 15.146], [-7.281, 17.575, 14.941], [-3.595, 20.346, 15.548], [-7.556, 22.132, 15.566], [-8.722, 19.677, 15.55], [-4.984, 22.465, 15.545], [-10.167, 21.8, 15.553], [-6.487, 24.618, 15.257], [-0.706, 14.505, 17.726], [-1.839, 12.071, 17.723], [1.861, 14.811, 17.737], [-2.128, 16.673, 17.727], [-3.261, 14.205, 17.737], [0.44, 16.966, 17.764], [-3.538, 18.811, 17.742], [-4.693, 16.348, 17.764], [-0.989, 19.116, 17.749], [-4.994, 20.925, 17.703], [-6.121, 18.49, 17.764], [-2.421, 21.269, 17.711], [-6.396, 23.093, 17.739], [-7.542, 20.624, 17.748], [-8.672, 18.189, 17.785], [-8.962, 22.783, 17.753], [-10.122, 20.314, 17.713], [0.509, 15.438, 19.98], [-0.631, 12.985, 19.98], [-1.771, 10.532, 19.98], [-0.916, 17.584, 19.98], [-2.056, 15.131, 19.98], [-3.196, 12.678, 19.98], [-2.341, 19.73, 19.98], [-3.481, 17.277, 19.98], [-4.62, 14.825, 19.98], [-3.766, 21.876, 19.98], [-4.906, 19.424, 19.98], [-6.046, 16.971, 19.98], [-5.19, 24.022, 19.98], [-6.33, 21.57, 19.98], [-7.47, 19.117, 19.98], [-7.756, 23.716, 19.98], [-8.896, 21.263, 19.98], [-1.961, 13.598, 22.193], [1.744, 16.358, 22.193], [0.604, 13.905, 22.193], [-3.386, 15.744, 22.193], [0.319, 18.504, 22.193], [-0.821, 16.051, 22.193], [-4.811, 17.89, 22.193], [-5.951, 15.438, 22.193], [-2.246, 18.197, 22.193], [-6.236, 20.037, 22.193], [-7.376, 17.584, 22.193], [-3.671, 20.343, 22.193], [-7.66, 22.183, 22.193], [-8.8, 19.73, 22.193], [-5.096, 22.49, 22.193], [-10.226, 21.876, 22.193], [-6.52, 24.636, 22.193]]}, "run_times": ["search of a film's placings with PET-MAD (148 atoms): 143 s on 16 vCPUs (AMD EPYC).", "r²SCAN+rVV10 relaxation of a slab, 5 runs (68 to 148 atoms): 45 to 610 s each on 16 vCPUs (AMD EPYC).", "r²SCAN+rVV10 levels of a slab (148 atoms): 140 s on 16 vCPUs (Intel Xeon)."]}